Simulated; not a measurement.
{"formula": "Rb3LiNp3Se8", "space_group": "R-3m", "property": "magnetic ground state among collinear orders", "method": {"name": "r²SCAN+rVV10", "program": "dft", "known_error": "On compounds of Ce, Yb and the actinides in our tests, it told rightly whether a magnet has a net moment or is an antiferromagnet in 29 of 41, and gave moments to 30 of 43 that have no magnetic order."}, "notes": ["The moments are spins alone, and a site's is that within a sphere whose radius is about 0.4 of its atom's shortest bond.", "A label such as Se2 counts that element's sites, in the structure's order.", "The values with spin–orbit coupling rest on a further run, with no atom moved and the spins started along c. All the others leave it out. A small change in an actinide's spin doesn't show that the coupling matters little.", "A partly filled 5f shell has several states in r²SCAN, and a calculation can end in one that is up to 0.1 eV per atom above the lowest, with another gap and another ranking of the magnetic orders.", "The moments on neptunium are the spins alone, without the orbital moment, which opposes the spin and is usually as large or larger. The real moments on neptunium, and their order, may be quite different, or they may vanish.", "The fillings of the 5f orbitals in these states weren't compared, so some of the difference between them may not be a coupling of the spins.", "r²SCAN puts the filled 5f levels of neptunium too high and the empty ones too low, so the real gap may be much wider than r²SCAN's."], "caution": "Some of these results are doubtful; see the notes after them.", "values": {"magnetic_order": "antiferromagnetic", "kind_of_order_is_decided_in_this_method": true, "net_moment_μB_per_formula_unit": 0.0, "site_moments_μB": {"Np": [3.05, -3.05], "Se2": [0.09, -0.09, 0.0]}, "with_spin_orbit": {"sizes_of_spin_moments_μB": {"Np": 2.88}}, "without_it_on_the_same_k_points": {"sizes_of_spin_moments_μB": {"Np": 3.05}}, "list_of_orders": [{"order": "the ground state's order (spins opposed in 2/3 of the Np–Np pairs at 4.18 Å, 1/3 at 7.23 Å and 1/3 at 8.26 Å)", "energy_meV_per_magnetic_atom": -55}, {"order": "spins opposed in 2/3 of the Np–Np pairs at 4.18 Å, 2/3 at 7.23 Å and 2/3 at 8.26 Å", "energy_meV_per_magnetic_atom": -25}, {"order": "spins opposed in none of the Np–Np pairs at 4.18 Å, none at 7.23 Å and all at 8.26 Å", "energy_meV_per_magnetic_atom": -0.2}, {"order": "parallel spins", "energy_meV_per_magnetic_atom": 0}]}, "structure": {"cell": {"a": 8.35, "c": 23.711}, "sites": [["Rb", "9d", 0.5, 0, 0.5], ["Li", "3a", 0, 0, 0], ["Np", "9e", 0.5, 0, 0], ["Se", "6c", 0, 0, 0.266], ["Se", "18h", 0.1609, 0.8391, 0.6033]], "relaxed_in": "r²SCAN+rVV10", "starting_structure": "a calculated one from the Alexandria database"}, "ground_state": {"method": "r²SCAN+rVV10", "program": "dft", "energy_above_hull_meV_per_atom": 54}, "notes_on_the_results": {"notes": ["By their coarse meshes of k-points, the list's energies can be several meV off.", "Spins are opposed in 2/3 of the Np–Np pairs at 4.18 Å. The spins form (110) layers 2.1 Å apart, two up and two down.", "This is the lowest state found from four collinear starts. The list's distances and energies, per Np, are from rougher runs with fewer k-points, on the structure relaxed from parallel spins. With the full k-points, and relaxed only where that promised a gain, this state lies 55 meV per Np below parallel spins. Relaxing this order promised next to no gain, so its structure is the one to which the parallel start relaxed."]}}